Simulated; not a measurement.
{"film": "amorphous Nb₂O₅", "guest": "Os", "charge": "+4", "method": "Plane-wave PAW DFT in our DFT code, at Γ, in fixed periodic cells with one added atom of the guest. Many starts were proposed by a learned potential, and r²SCAN found every structure here, with a cutoff of 330 eV, coarse grids and a held total spin. Energies are single points at those structures, with a free spin and the program's search for lower electronic states, in r²SCAN, r²SCAN+rVV10 and PBEsol at 570 eV, and in HSE06 and DD-PBE0 at 510 eV. (The cutoffs are smooth, and the program's warnings quote their upper ends, 10% higher.) Another method may prefer another site, spin or path than r²SCAN's. DD-PBE0 is PBE0 with 1/ε∞ of exact exchange, here 0.21. A full shell with a wide gap was tested for a magnetic state only in r²SCAN. There is no spin–orbit coupling, and no thermal or zero-point term. A cell's highest filled and lowest empty Kohn–Sham levels are given where they lie at the guest, shifted for its images, which can put them outside the gap.", "cells": "The film is modelled by 6 periodic cells, with no surface, which were chosen from 8 for a low energy and a wide gap. First the learned potential PET-MAD-S 1.6 quenched them from the melt at a median rate of about 60 K/ps, with springs to keep hot anions from pairing. r²SCAN, in an earlier build of our DFT code, then aged each by keeping whichever of over 100 local disturbances lowered it, and r²SCAN+rVV10 relaxed it to zero stress. This record uses 2 of them.", "check_against_measurements": "This film and charge haven't been checked. In the method's main check, which it missed, singly charged ions' barriers in SiO₂ and As₂Se₃ were about a quarter too low. Six looser comparisons were from 56% too low to 31% too high, and four disputed or doubtful measurements were missed by factors of 2 to 9.", "known_errors": "Cells' barriers scatter by a median 21% of their mean. A missed chain leaves a barrier too high, and a missed site too low. Searched twice as hard from another seed, 11 barriers under 2.8 eV moved by a mean of 7% (37% at worst). Higher ones are usually too high: 11 moved by a mean of 12% (39% at worst), mostly downwards. The RPA, at r²SCAN's structures, differed from 113 full shells' barriers by a mean of 4%, and VASP's r²SCAN from 14 barriers by 1%. In cells four times as large, 9 barriers at charge +1 moved by a mean of 1.4%, and 3 other saddles weren't found again. Real films have rarer and deeper traps, and other defects, than a few small cells do.", "film_alone": {"atoms_in_a_cell": {"Nb": 30, "O": 75}, "density_g_per_cm3": 4.68, "r²SCAN_permittivity_at_Γ_as_a_median_of_three_cells": {"static": 28.26, "optical": 4.8}, "gap_at_Γ_eV": {"r²SCAN": 3.12, "r²SCAN+rVV10": 3.12, "PBEsol": 2.72, "HSE06": 4.12, "DD-PBE0": 4.53}}, "definitions": "A cell's barrier is the highest top on the lowest chain of hops found that takes the guest from its lowest site to a site at least 10 Å away, and counts from the lowest site. The search, in r²SCAN, pulled the guest from the low sites in many directions, ran elastic bands between some of them, converged the saddles that mattered, and relaxed to both sides of each. The other methods were run only at the first site and r²SCAN's one or two highest tops, so they can miss their own highest. It's that atom's own barrier, with no field and no other defect. The charge is the whole cell's, and the barrier has no correction for its images. The film's strain energy is that of its atoms as they stand, with the guest taken away, over the untouched film. Its lasting change compares the last site with the first, each emptied and relaxed. Two of the film's atoms count as bonded up to 0.33 Å over their covalent radii's sum, unless both are Si, Ge, B or P and they share two or more N, O or C neighbours. A bond is listed as broken or made only if their distance also changes by over 0.5 Å, and a metal's contacts with metals, Si or Ge aren't listed.", "this_charge's_mean_energy_over_the_stablest_at_mid-gap_eV": {"r²SCAN": 0.0, "HSE06": 0.0}, "methods_spread_percent_of_r²SCAN's": 6, "methods_agree_on_the_cells'_order": true, "rates": {"about": "log₁₀ of the rate a second of such a move, from each method's mean barrier, with an assumed prefactor of 10¹³ a second, no field, and the film and the charge unchanged. An error of 0.2 eV is 1.5 powers of ten at 400 °C.", "100 °C": {"r²SCAN": -28.1, "r²SCAN+rVV10": -28.2, "PBEsol": -29.1, "HSE06": -30.6, "DD-PBE0": -29.7, "r²SCAN's_slowest_and_fastest_cells": [-33.3, -22.8]}, "400 °C": {"r²SCAN": -9.8, "r²SCAN+rVV10": -9.8, "PBEsol": -10.4, "HSE06": -11.2, "DD-PBE0": -10.7, "r²SCAN's_slowest_and_fastest_cells": [-12.7, -6.8]}}, "by_cell": {"cell 1": {"search": "418 pulls and 11 bands met 318 sites and 32 converged saddles, in 18,088 force calls, of which the last 3,194 gained little or nothing.", "r²SCAN": {"lowest_site": {"film's_bonds_changed": {"broken": {"Nb–O": 3}, "made": {"Nb–O": 1}}, "neighbours_Å": "O 1.91, O 1.96, O 1.96, O 2.00, O 2.02, O 2.02, Nb 2.56", "guest's_Bader_charge_e": 2.1, "cell's_moment_μB": 2.0, "guest's_Hirshfeld_moment_μB": 1.36, "highest_filled_level": {"over_the_film's_valence_edge_eV": 0.65, "share_on_the_guest": 0.37}, "lowest_empty_level": {"over_the_film's_valence_edge_eV": 2.02, "share_on_the_guest": 0.53}, "film's_strain_energy_eV": 6.33, "atoms_within_3.6_Å_of_the_guest_xyz": "O -1.47 1.10 -0.52; O -0.75 -1.66 -0.71; O 0.72 1.68 0.70; O 0.97 0.54 -1.67; O -0.92 -0.56 1.71; O 1.60 -1.18 0.37; Nb 0.10 -2.25 1.20; Nb -1.04 2.90 0.37; Nb 2.54 1.20 1.61; Nb 2.87 -0.65 -1.35; O -1.31 1.87 2.31; O 3.25 0.76 -0.05; O -3.18 -0.75 -0.88; Nb 0.31 1.69 -3.03; O 1.63 0.47 3.11; O 1.79 -1.74 -2.56; O -0.34 3.22 -1.58"}, "highest_top": {"distance_from_the_lowest_site_Å": 4.8, "film's_bonds_changed_since_then": {"broken": {"Nb–O": 2}, "made": {"Nb–O": 4}}, "neighbours_Å": "O 1.92, O 1.92, O 1.94, O 1.94, O 2.08", "guest's_Bader_charge_e": 1.96, "cell's_moment_μB": 2.0, "guest's_Hirshfeld_moment_μB": 1.3, "highest_filled_level": {"over_the_film's_valence_edge_eV": 0.67, "share_on_the_guest": 0.44}, "lowest_empty_level": {"over_the_film's_valence_edge_eV": 1.51, "share_on_the_guest": 0.56}, "film's_strain_energy_eV": 6.75, "atoms_within_3.6_Å_of_the_guest_xyz": "O 0.34 1.33 -1.34; O 1.54 0.61 0.97; O -0.04 -1.13 -1.57; O -1.31 1.27 0.66; O -0.57 -0.81 1.83; Nb 0.49 2.37 0.87; O -2.87 -0.76 -0.09; Nb -2.48 -0.38 1.84; O 2.32 -2.08 -0.63; O -1.12 -3.02 -0.24; Nb 0.62 -2.95 -1.16; O -2.33 0.22 -2.43; O 1.73 -2.06 2.21; O 0.10 2.48 2.58"}, "hops": [{"top_eV": 1.77, "neighbours_at_the_top_Å": "O 1.92, O 1.94, O 1.97, O 2.03, O 2.08, O 2.30", "next_site_eV": 0.08, "neighbours_there_Å": "O 1.92, O 1.97, O 1.98, O 1.99, O 2.00, O 2.08", "guest_moves_Å": 1.6, "film's_largest_move_Å": 0.9, "lesser_sites_passed": 1}, {"top_eV": 2.65, "neighbours_at_the_top_Å": "O 1.92, O 1.92, O 1.94, O 1.94, O 2.08", "next_site_eV": 0.66, "neighbours_there_Å": "O 1.88, O 1.96, O 2.03, O 2.05, O 2.06, O 2.13", "guest_moves_Å": 3.4, "film's_largest_move_Å": 1.3, "lesser_sites_passed": 7}, {"top_eV": 2.3, "top_is": "the highest point of a pull or a band, as no saddle converged", "neighbours_at_the_top_Å": "O 1.85, O 1.94, O 1.95, O 1.98, O 2.02", "next_site_eV": 1.17, "neighbours_there_Å": "O 1.87, O 1.98, O 1.99, O 2.02, O 2.03, O 2.09", "guest_moves_Å": 1.2, "film's_largest_move_Å": 1.3, "lesser_sites_passed": 1}, {"top_eV": 2.47, "neighbours_at_the_top_Å": "O 1.80, O 2.01, O 2.11, O 2.13, O 2.16, O 2.53", "next_site_eV": 1.29, "neighbours_there_Å": "O 1.83, O 1.94, O 2.02, O 2.03, O 2.10", "guest_moves_Å": 2.1, "film's_largest_move_Å": 1.4, "lesser_sites_passed": 1}, {"top_eV": 2.52, "neighbours_at_the_top_Å": "O 1.85, O 1.89, O 1.90, O 2.08", "next_site_eV": 0.35, "neighbours_there_Å": "O 1.90, O 1.96, O 2.01, O 2.02, O 2.05, O 2.13", "guest_moves_Å": 5.6, "film's_largest_move_Å": 3.8, "lesser_sites_passed": 12}, {"top_eV": 1.9, "neighbours_at_the_top_Å": "O 1.78, O 1.87, O 1.88, O 2.21, O 2.69", "next_site_eV": 1.32, "neighbours_there_Å": "O 1.83, O 1.95, O 2.01, O 2.07, O 2.12, O 2.14", "guest_moves_Å": 3.0, "film's_largest_move_Å": 1.6, "lesser_sites_passed": 5}], "film's_bonds_changed_at_the_end": {"broken": {"Nb–O": 10}, "made": {"Nb–O": 11}}, "lasting_change_in_the_film_eV": 1.26}}, "cell 2": {"search": "8 paths that a learned potential proposed, 684 pulls and 29 bands met 582 sites and 62 converged saddles, in 36,474 force calls, of which the last 2,131 gained little or nothing. It had gone on from a lower site that was found after it first ended.", "r²SCAN": {"lowest_site": {"film's_bonds_changed": {"broken": {"Nb–O": 33}, "made": {"Nb–O": 33}}, "neighbours_Å": "O 1.86, O 1.99, O 2.01, O 2.03, O 2.05, O 2.09", "guest's_Bader_charge_e": 2.11, "cell's_moment_μB": 2.0, "guest's_Hirshfeld_moment_μB": 1.31, "highest_filled_level": {"over_the_film's_valence_edge_eV": 1.34, "share_on_the_guest": 0.48}, "lowest_empty_level": {"over_the_film's_valence_edge_eV": 2.5, "share_on_the_guest": 0.38}, "film's_strain_energy_eV": 6.76, "atoms_within_3.6_Å_of_the_guest_xyz": "O -1.62 0.87 0.30; O -0.81 -1.82 0.07; O 1.67 -0.98 -0.52; O -0.14 0.05 -2.02; O 0.81 -0.58 1.79; O 0.85 1.91 -0.05; Nb 0.73 1.89 -1.98; Nb 1.36 -1.27 -2.48; O 0.29 1.90 2.50; Nb 2.72 -1.14 1.27; O -1.77 -0.31 2.74; Nb -0.12 -3.28 0.97; O 2.30 0.91 -2.37; Nb -0.12 0.38 3.52"}, "highest_top": {"distance_from_the_lowest_site_Å": 9.0, "film's_bonds_changed_since_then": {"broken": {"Nb–O": 16}, "made": {"Nb–O": 12}}, "neighbours_Å": "O 1.77, O 1.84, O 1.87, O 2.48, O 2.58", "guest's_Bader_charge_e": 1.9, "cell's_moment_μB": 2.0, "guest's_Hirshfeld_moment_μB": 1.39, "highest_filled_level": {"over_the_film's_valence_edge_eV": 1.15, "share_on_the_guest": 0.69}, "film's_strain_energy_eV": 8.63, "atoms_within_3.6_Å_of_the_guest_xyz": "O -0.10 -1.67 -0.57; O -0.88 0.38 1.58; O 0.70 1.03 -1.39; O 1.25 1.76 1.22; O -1.22 2.26 -0.25; O 2.81 -0.36 -1.02; Nb -0.80 2.60 1.52; O -1.61 0.84 -2.67; O 2.02 -2.29 1.34; O -0.69 -2.95 1.61; Nb 2.67 1.67 -1.48; Nb -0.59 2.93 -1.99"}, "hops": [{"top_eV": 1.79, "top_is": "the highest point of a pull or a band, as no saddle converged", "neighbours_at_the_top_Å": "O 1.76, O 1.87, O 1.89, O 2.19, O 2.70", "next_site_eV": 0.2, "neighbours_there_Å": "O 1.87, O 2.01, O 2.02, O 2.03, O 2.06, O 2.12", "guest_moves_Å": 0.9, "film's_largest_move_Å": 0.9, "lesser_sites_passed": 1}, {"top_eV": 3.14, "neighbours_at_the_top_Å": "O 1.96, O 1.99, O 2.01, O 2.05, O 2.08, O 2.37", "next_site_eV": 1.29, "neighbours_there_Å": "O 1.96, O 1.99, O 2.00, O 2.01, O 2.04, O 2.09", "guest_moves_Å": 3.1, "film's_largest_move_Å": 1.7, "lesser_sites_passed": 7}, {"top_eV": 3.09, "neighbours_at_the_top_Å": "O 1.84, O 1.89, O 1.99, O 2.03, O 2.67", "next_site_eV": 1.13, "neighbours_there_Å": "O 1.89, O 2.01, O 2.02, O 2.08, O 2.08, O 2.09", "guest_moves_Å": 5.1, "film's_largest_move_Å": 1.6, "lesser_sites_passed": 8}, {"top_eV": 2.6, "top_is": "the highest point of a pull or a band, as no saddle converged", "neighbours_at_the_top_Å": "O 1.86, O 1.99, O 2.01, O 2.01, O 2.18, O 2.38", "next_site_eV": 1.38, "neighbours_there_Å": "O 1.83, O 1.90, O 2.00, O 2.05, O 2.06, O 2.21", "guest_moves_Å": 2.5, "film's_largest_move_Å": 1.8, "lesser_sites_passed": 3}, {"top_eV": 2.84, "top_is": "the highest point of a pull or a band, as no saddle converged", "neighbours_at_the_top_Å": "O 1.82, O 1.86, O 1.94, O 2.19", "next_site_eV": 1.48, "neighbours_there_Å": "O 1.80, O 1.95, O 2.02, O 2.09, O 2.10", "guest_moves_Å": 4.1, "film's_largest_move_Å": 1.8, "lesser_sites_passed": 5}, {"top_eV": 3.43, "neighbours_at_the_top_Å": "O 1.77, O 1.84, O 1.87, O 2.48, O 2.58", "next_site_eV": 2.75, "neighbours_there_Å": "O 1.77, O 2.00, O 2.06, O 2.07, O 2.24, O 2.27", "guest_moves_Å": 6.1, "film's_largest_move_Å": 2.2, "lesser_sites_passed": 15}], "film's_bonds_changed_at_the_end": {"broken": {"Nb–O": 15}, "made": {"Nb–O": 13}}, "lasting_change_in_the_film_eV": 1.63}}}, "doubts": ["Some of these results are doubtful; see the notes after them."], "notes_on_the_results": {"doubts": ["At the highest top in cell 1, the state in PBEsol has a moment of about 0 μB, but the structure was found with 2.", "In cell 1 the guest leaves the film damaged, so a lower way probably exists, which may be a collective one.", "In cell 2 the guest leaves the film damaged, so a lower way probably exists, which may be a collective one."]}, "run_times": ["further relaxations at one charge, in r²SCAN at the searches' cutoff, in our DFT code, 2 runs (106 atoms): 207 to 215 s each on one H100.", "a stretch of the search for hops, in r²SCAN at the searches' cutoff, in our DFT code, 7 runs (106 atoms): 602 to 3,295 s each on one H100.", "searches for saddles and their ends with a learned potential, and not DFT, 6 runs (106 atoms): 617 to 883 s each on one shared H100.", "single points in r²SCAN, with the search for lower states, in our DFT code, 9 runs (105 to 106 atoms): 100 to 1,333 s each on 8 vCPUs (AMD EPYC 9755).", "single points in r²SCAN, then r²SCAN+rVV10, then PBEsol, with the search for lower states, in our DFT code, 5 runs (106 atoms): 285 to 679 s each on 8 vCPUs (AMD EPYC 9755).", "single points in HSE06, then DD-PBE0, with the search for lower states, in our DFT code, 5 runs (106 atoms): 37 to 50 s each on one H100.", "relaxations of the film with the guest taken out, in r²SCAN at the searches' cutoff, in our DFT code, 3 runs (105 atoms): 323 to 516 s each on 4 vCPUs (AMD EPYC 9755).", "saddles from proposed paths, in r²SCAN at the searches' cutoff, in our DFT code (106 atoms): 421 s on one H100.", "bands that could complete a lower chain, in r²SCAN at the searches' cutoff, in our DFT code, 2 runs (106 atoms): 93 to 148 s each on one H100."]}